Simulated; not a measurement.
{"property": "capture of carriers at a defect's level", "host": "monoclinic ZrO₂", "formula": "ZrO2", "space_group": "P2_1/c", "defect": "Mn on a site of Zr", "symbol": "Mn_Zr", "level": "(+2/+1)", "series": ["Capture at the levels of Mn_Zr in monoclinic ZrO₂", "Capture at the (+2/+1) level of Mn_Zr in monoclinic ZrO₂, alone and with a neighbouring defect", "Capture at the (+2/+1) level of defects on a site of Zr in monoclinic ZrO₂", "Capture at the (+2/+1) level of Mn on a cation's site, in several hosts"], "method": "Every value is calculated by DFT, and not measured, in our plane-wave PAW DFT code. Each is under its method's name: the screened hybrid HSE06; DD-r²SCAN, which is r²SCAN with a share of 1/ε∞ = 0.206 of unscreened exact exchange; the middle-range hybrid HISS; or plain r²SCAN, whose gap is too narrow. The cell has 144 sites, on r²SCAN's lattice, with one mean-value k-point and smooth cutoffs centred on 510 eV (HSE06 and HISS) and 540 eV (DD-r²SCAN and r²SCAN). Each charge's start came from a search of many sites, shapes and spins in r²SCAN and HSE06. HSE06 relaxed those starts. To find two states that a downhill path joins, one charge's structure is then given the other charge and relaxed. Each method relaxed both states at those spins, and followed each along the line through the minima, with closed shells kept unpolarised. Lower electronic states were searched for at both minima's structures, and not at the other points. The points take a looser SCF tolerance than the default, which moved a test's energy by under 0.2 meV. Where the carrier leaves its orbital on the defect, the difference of the two curves is extended as a straight line. Levels have Kumagai and Oba's correction (Phys. Rev. B 89, 195205), and count from that method's own band edges. The ions beyond the cell are added, as a second vibration that a point charge displaces, to the relaxation energies, Huang–Rhys factors, light, barriers and cross-sections. Cross-sections follow Alkauskas, Yan and Van de Walle (Phys. Rev. B 90, 075202), on each method's anharmonic curves. All take HSE06's electron–phonon coupling with the bands within 26 meV of the edge, uncorrected for the cell's charge, and a point charge's Sommerfeld factor at HSE06's harmonic mean mass. That analysis is by our own code. There is no spin–orbit coupling, dispersion term, vibrational entropy or narrowing of the gap by vibrations.", "lab_check": {"result": "This kind missed most of the marks that were set before it was compared with measurements. Only its levels passed. The figures are HSE06's, mostly for Si, Ge and GaN, and no gate oxide or silicon nitride was checked.", "levels": "Passed in HSE06 and DD-r²SCAN, and missed in the other two. 55 of 57 were found, and missed by 0.13 eV on average (10% of the gap), and by up to 0.67. DD-r²SCAN's missed by 0.13, HISS's by 0.18 and r²SCAN's by 0.28. Differences within a host missed by 0.14 eV, which is 90% of their mean size, though those over 0.2 eV had the right sign in 93% of pairs. The only three in oxides (Ga₂O₃ and ZnO) were all about 0.4 eV too shallow (34 to 71% of their depth). HSE06's gaps of GaN and AlN are 8% too narrow, and the other hybrids' 5 to 16% too wide. Oxides' gaps may be further off.", "relaxation_energies": "Missed. 20 were too large by 0.17 eV on average (53% of the measured mean), as an offset and not a factor, and the other hybrids' were larger still. In GaN about 0.07 eV of that comes from how the measured ones are defined. Changes within a host were good to 28%, and those over 0.1 eV had the right sign in 96% of pairs. Ten phonon energies were 37% too low, largely as they leave out the ions beyond the cell.", "light": "Missed. All 16 energies were too low, by 0.45 eV on average (17%; DD-r²SCAN's missed by 12% and HISS's by 11%) and by up to 1.3 in ZnO, though changes over 0.2 eV within a host all had the right sign. Ten widths in GaN were within 11% on average, but their order was unreliable.", "cross_sections": "Missed badly. 30 of 44 got a value. The 16 that release under three times their relaxation energy were off by a median factor of 10, and by up to 10⁵. The other 14 were off by a median factor of about 6,000, and by up to 10¹⁰ or more, nearly all too low, as were all 7 at attractive centres.", "barriers": "Missed. The cross-sections' own had a value for only 11, which missed by 0.02 eV on average, or as much as their size. Of the 16 classical barriers on the curves, 8 were under 0.1 eV, and the rest were 0.12 to 2.3 eV. So a high barrier or a small cross-section here doesn't show that the real capture is slow."}, "known_error": "A random sample, of 69 levels of 25 defects, was repeated in HSE06 in a cell about twice as large, at one k-point. In gaps over 2 eV the levels moved by 0.3% of the gap on average, the relaxation energies by 1.5% of their mean and the barriers by 5% of theirs. In narrower gaps those were 1.3%, 7% and 27%, the last mostly in a few cases. Cross-sections typically moved under twofold, but at worst by over 10⁵ (in Ge). By the later, fuller set of those repeats, about one in nine distances between the minima, and one in seven Huang–Rhys factors, moved by 10% or more. Searching 26 crossings in all coordinates changed their barriers by about 20% of their mean, and lowered 5 by over 0.1 eV. In a small cell, VASP's HSE06 repeated 172 sums of the two relaxation energies to 0.3% of their mean in the wider gaps, and to 0.5% in the narrower. In one more it ended in another electronic state, and was 55% higher. A barrier that rests on an extended curve is rough. Searching 47 defects again, with three times the random moves, found a state that was over 0.1 eV lower at 5 of their 154 stable charges (3%), all in oxides.", "definitions": "Q is the mass-weighted distance along the straight line from the higher charge's minimum (x = 0) to the lower's (x = 1). A charge's relaxation energy is its energy at the other's structure above its own minimum. Its phonon energy is from the cell's curvature along Q about that minimum, and its Huang–Rhys factor counts the phonons in its relaxation. A barrier on the curves is the least classical energy at which the two states meet, with the carrier at its band's edge. Tunnelling or a crossing off the line can make a real activation energy far lower, and a repulsive centre's field adds to it. Marcus's is (released − λ)²/4λ, for the mean relaxation energy λ, where the two are within twofold. A capture is inverted if it releases more than the final charge's relaxation energy. Light's energies are vertical ones, between the level and that band's edge. They're given where they lie in the gap and both charges keep the carrier on the defect, and don't show that it glows. A width is at half height, for a Gaussian. It takes one vibration along the line for all those in the cell, and so is narrower than they would give wherever soft and stiff ones both take part. A cross-section is for direct capture by many phonons alone, into one final structure, and is the coefficient over √(3kT/m), with the density-of-states mass. It leaves out capture through excited or hydrogen-like states, other vibrations, Auger capture and light, so a real one can be far larger. The carrier is taken to be in its band, though many oxides trap holes by themselves. A host's atom between the sites, with an empty site beside it, has sometimes just swung aside by about 1 Å, with its bonds whole. A small v is a vacancy.", "notes_with_values_in_HSE06_unless_they_name_another_method": ["In this host HSE06 traps a hole with no defect, about 0.18 eV from its band's edge. So a defect binds one only by as much as its level is deeper than that.", "Some of these results are doubtful; see the notes after them."], "band_gap_eV": {"HSE06": 5.29, "DD-r²SCAN": 6.01, "HISS": 6.14, "r²SCAN": 4.15}, "level_above_valence_band_eV": {"HSE06": 0.42, "DD-r²SCAN": 0.9, "HISS": 0.88, "r²SCAN": -0.19}, "distance_between_the_minima_u½Å": {"HSE06": 2.36, "DD-r²SCAN": 2.46, "HISS": 2.57, "r²SCAN": 1.88}, "longest_move_of_an_atom_Å": {"HSE06": 0.26, "DD-r²SCAN": 0.22, "HISS": 0.14, "r²SCAN": 0.18}, "part_of_each_relaxation_energy_from_ions_beyond_the_cell_eV": 0.27, "states": [{"charge": 2, "net_spin_μB": 1, "structure_in_HSE06": "One Mn lies 0.39 Å from a 7-fold site of Zr, with 6 O at 1.84 to 2.00 Å.", "relaxation_is_a_rough_one_from_an_extended_curve_in": "r²SCAN", "relaxation_energy_eV": {"HSE06": 0.92, "DD-r²SCAN": 1.02, "HISS": 1.29, "r²SCAN": 0.62}, "phonon_energy_meV": {"HSE06": 32, "DD-r²SCAN": 33, "HISS": 36, "r²SCAN": 29}, "Huang_Rhys_factor": {"HSE06": 23.0, "DD-r²SCAN": 26.0, "HISS": 32.0, "r²SCAN": 15.0}}, {"charge": 1, "net_spin_μB": 2, "structure_in_HSE06": "One Mn lies 0.37 Å from a 7-fold site of Zr, with 6 O at 1.85 to 2.05 Å. Of the host's other atoms, these have drawn apart: Zr–O from 2.07 to 2.76 Å.", "relaxation_energy_eV": {"HSE06": 1.01, "DD-r²SCAN": 1.05, "HISS": 1.37, "r²SCAN": 0.68}, "phonon_energy_meV": {"HSE06": 38, "DD-r²SCAN": 37, "HISS": 39, "r²SCAN": 34}, "Huang_Rhys_factor": {"HSE06": 23.0, "DD-r²SCAN": 24.0, "HISS": 31.0, "r²SCAN": 15.0}}], "electron_capture": {"reaction": "Mn_Zr(+2) + e⁻ → Mn_Zr(+1)", "centre": "attractive", "energy_released_eV": {"HSE06": 4.87, "DD-r²SCAN": 5.11, "HISS": 5.26, "r²SCAN": 4.34}, "barrier_rests_on_an_extended_curve_in": "HISS and r²SCAN", "barrier_on_the_curves_eV": {"HSE06": "not found, as the level stops moving", "DD-r²SCAN": "not found, as the level stops moving", "HISS": "over 2.5", "r²SCAN": "over 2.5"}, "Marcus's_barrier_eV": {"HSE06": "over 2.5", "DD-r²SCAN": "over 2.5", "HISS": "over 2.5", "r²SCAN": "over 2.5"}, "emitted_light_eV": {"HSE06": 3.86, "DD-r²SCAN": 4.05, "HISS": 3.89, "r²SCAN": 3.66}, "its_width_at_0_K_eV": {"HSE06": 0.48, "DD-r²SCAN": 0.46, "HISS": 0.58, "r²SCAN": 0.44}, "no_cross_section": "No usable electron–phonon coupling was obtained."}, "hole_capture": {"reaction": "Mn_Zr(+1) + h⁺ → Mn_Zr(+2)", "centre": "repulsive", "energy_released_eV": {"HSE06": 0.42, "DD-r²SCAN": 0.9, "HISS": 0.88, "r²SCAN": -0.19}, "barrier_rests_on_an_extended_curve_in": "r²SCAN", "barrier_on_the_curves_eV": {"HSE06": 0.08, "DD-r²SCAN": 0.0, "HISS": 0.04}, "Marcus's_barrier_eV": {"HSE06": 0.08, "DD-r²SCAN": 0.0, "HISS": 0.04, "r²SCAN": 0.27}, "absorbed_light_that_frees_the_carrier_eV": {"HSE06": 1.43, "DD-r²SCAN": 1.96, "HISS": 2.24, "r²SCAN": 0.49}, "no_cross_section": "No usable electron–phonon coupling was obtained."}, "agreement_between_methods": {"the_level_lies": {"in the gap's lower half": "HSE06, DD-r²SCAN and HISS", "outside the gap": "r²SCAN"}, "the_lower_barrier_on_the_curves_is": {"the hole's": "HISS and r²SCAN"}, "the_electron's_capture_is": {"inverted": "HSE06, DD-r²SCAN, HISS and r²SCAN"}, "the_hole's_capture_is": {"not inverted": "HSE06, DD-r²SCAN, HISS and r²SCAN"}, "range_of_λ_among_the_hybrids_as_percent_of_its_mean": 33}, "atoms_in_HSE06": {"bonds_and_near_distances_that_change_most_Å_from_+2_to_+1": ["O5–O7 2.58 → 2.21", "Zr4–O5 2.502 → 2.764", "Zr3–O6 2.644 → 2.495", "O7–Zr2 2.210 → 2.073", "O5–Mn1 1.995 → 1.859", "Mn1–O7 2.97 → 2.86", "O4–Zr1 2.370 → 2.270", "Zr2–O5 2.333 → 2.238"], "columns": "atom | place at x = 0, in Å from the defect's middle | move to x = 1, in Å | moments at x = 0 and 1, in μB | Bader charges likewise", "nearest_atoms": ["Mn1 | 0.00 0.00 0.00 | -0.01 0.01 -0.03 | 2.87 2.88 | 2.08 2.08", "O1 | 1.59 -0.92 0.01 | 0.00 0.00 0.00 | 0.03 0.03 | -1.21 -1.22", "O2 | 0.71 0.81 1.52 | 0.00 0.00 -0.02 | -0.01 -0.02 | -1.21 -1.21", "O3 | -1.01 -1.30 0.92 | -0.03 -0.03 0.01 | 0.01 0.01 | -1.27 -1.31", "O4 | -1.47 1.23 0.49 | -0.05 -0.03 0.08 | -0.03 -0.01 | -1.30 -1.31", "O5 | 0.93 1.44 -1.03 | -0.25 -0.06 -0.05 | -0.87 -0.55 | -0.73 -0.90", "O6 | -0.75 -0.96 -1.59 | 0.02 -0.13 -0.01 | -0.06 0.00 | -1.28 -1.31", "O7 | -1.37 1.44 -2.20 | 0.13 0.02 0.04 | -0.74 -0.34 | -0.85 -1.13", "Zr1 | -2.71 -0.23 1.88 | 0.01 0.00 0.00 | 0.01 0.01 | 2.73 2.73", "Zr2 | 0.40 2.44 -3.06 | -0.01 -0.06 0.01 | 0.00 0.01 | 2.73 2.73", "O8 | 1.58 0.90 -3.63 | 0.04 0.02 -0.10 | -0.05 0.00 | -1.31 -1.33", "Zr3 | 0.45 -2.86 -2.98 | -0.03 0.03 0.02 | 0.00 0.00 | 2.72 2.72", "Zr4 | 2.97 2.85 -0.73 | 0.00 0.03 0.00 | 0.00 -0.01 | 2.72 2.71"]}, "curves_in_HSE06": {"columns": "x | Q in u½Å | the cell's energy in eV above its own minimum, of Mn_Zr(+2) | of Mn_Zr(+1). Brackets mark a point that the curve leaves out, as one charge's electrons are changing their state there or before it, and a dash one that wasn't obtained.", "points": ["-1.91 | -4.50 | 2.621 | 4.275", "-1.41 | -3.33 | 1.407 | 3.042", "-0.93 | -2.18 | 0.602 | 2.083", "-0.45 | -1.06 | 0.143 | 1.337", "0.00 | 0.00 | 0.000 | 0.739", "0.25 | 0.59 | 0.042 | 0.446", "0.50 | 1.18 | 0.169 | 0.211", "0.75 | 1.77 | 0.374 | 0.056", "1.00 | 2.36 | 0.649 | 0.000", "1.40 | 3.31 | (0.758) | 0.168", "1.75 | 4.12 | – | 0.629", "2.08 | 4.91 | – | 1.430", "2.41 | 5.69 | – | 2.632"]}, "host_crystal": {"primitive_cell_Å": ["5.1534 0.0000 -0.0098", "0.0000 5.2249 0.0000", "-0.8617 0.0000 5.2606"], "supercell_matrix": [[-1, -2, -1], [1, -2, 1], [-2, 1, 1]], "nearest_image_Å": 12.5, "means_over_directions_in_r²SCAN": {"optical_permittivity": 4.86, "static_permittivity": 20.1, "mean_longitudinal_optical_phonon_meV": 87}, "masses_of_one_band_and_valley_in_HSE06": {"electron": {"density_of_states": 3.1, "harmonic_mean": 1.4}, "hole": {"density_of_states": 3.3, "harmonic_mean": 2.6}}}, "notes_on_the_results": {"notes_with_values_in_HSE06_unless_they_name_another_method": ["In the search for starts Mn_Zr(+2) had another spin within 0.1 eV, so its spin is undecided.", "Mn_Zr(+2) has opposed moments, and may be a broken-symmetry stand-in for its true spin state.", "Mn_Zr(+1) has opposed moments, and may be a broken-symmetry stand-in for its true spin state.", "When the lowest Mn_Zr(+1) was given a hole, it relaxed to a state 0.16 eV above the lowest Mn_Zr(+2), which has a net spin of 1 μB against this one's 3.", "In HSE06 and DD-r²SCAN the level stops moving along the line before it reaches the conduction band. An excited state, which an extended curve may follow, or other motions could still take it there, so this doesn't show that electrons are captured slowly.", "In HSE06 a second electron changes its orbital between the two states, so a real capture probably passes through an excited state.", "In HISS an atom ended over 0.25 Å from its start, so the values are for another structure than HSE06's.", "In r²SCAN the level lies outside the gap, so one of the two charges would give up its carrier to a band.", "With no defect, this host traps two holes in HSE06 as an O–O bond, and this level is little deeper than that, if at all. "]}, "run_times": ["HSE06 relaxation and search for lower electronic states in our DFT code, 4 runs (144 atoms): 28 to 40 s each on one H100.", "HSE06 in our DFT code: both charges' relaxations, the points of both curves, and the searches for lower electronic states (144 atoms): 233 s on one H100.", "HSE06 relaxation of the perfect supercell, and band edges in the primitive cell, in our DFT code (144 atoms): 16 s on one H200.", "DD-r²SCAN in our DFT code: both charges' relaxations, the points of both curves, and the searches for lower electronic states (144 atoms): 306 s on one H100.", "DD-r²SCAN relaxation of the perfect supercell, and band edges in the primitive cell, in our DFT code (144 atoms): 24 s on one H200.", "HISS in our DFT code: both charges' relaxations, the points of both curves, and the searches for lower electronic states (144 atoms): 312 s on one H100.", "HISS relaxation of the perfect supercell, and band edges in the primitive cell, in our DFT code (144 atoms): 33 s on one H200.", "r²SCAN in our DFT code: both charges' relaxations, the points of both curves, and the searches for lower electronic states (144 atoms): 1,046 s on 32 vCPUs (AMD EPYC 9755).", "r²SCAN relaxation of the perfect supercell, and band edges in the primitive cell, in our DFT code (144 atoms): 12 s on 32 vCPUs (AMD EPYC)."]}